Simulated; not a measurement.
{"material": "amorphous SiO₂/largely crystalline HfO₂ with an oxide layer of 75% Sm and 25% Ga", "family": "dipole layers between amorphous silica and largely crystalline hafnia", "design": {"dopant": "Sm", "codopant": "Ga", "share": 25}, "added_cations_1e14_per_cm2": {"Ga": 1.81, "Sm": 5.44}, "method": "Learned potentials made this structure. NEP89 quenched the two films, and PET-MAD relaxed them, and then, with every mass set to 25 u, melted the middle of the stack at 5000 K, held it at 3200 K for 4.5 ps, cooled it to 1400 K in 9 ps and then to 100 K, and relaxed it. r²SCAN in our DFT code at 500 eV (PAW, Γ point, dipole correction) then relaxed it for up to 12 steps, towards 0.12 eV/Å. Atoms tagged 0 stayed where the potentials put them, and those tagged 2 moved as one body. The undoped stacks' and crystalline oxides' values were calculated beforehand in our DFT code, with the same PAW files. A threshold shift is the vacuum step of a blank, which is the same stack with a layer of HfO₂, less this stack's. The learned potential is poor for open 4f shells, so it melted Y in place of Sm, and only the DFT relaxation tells the two apart. There Sm is trivalent, with its 4f electrons held in the core, so their levels are left out of the gap.", "check_against_measurements": "This method missed its check: for six elements, differences between mean shifts were 0.32 V off, where 0.25 was allowed and predicting no change gives 0.44. That supports a large change's direction, and not its size. The other quantities are unchecked. No measured shift was compared for Ga. No measured shift was compared for Sm.", "limits": "There is no silicon channel, gate metal or fixed charge, and the layer was put at the interface by hand. The potentials have no explicit long-range electrostatics. PET-MAD's energies favour large dipoles more than r²SCAN's do, so it probably exaggerates differences between layers. The slab's free faces can set its gap. The melt's height is fixed by an assumed volume for each oxide, which the added thickness mostly repeats.", "note": "This is one small glass. Its step scatters from glass to glass by 0.6 to 1.2 V, depending on the layer, so only the mean of many is a prediction. A state's shares are as our DFT code divides it among the atoms, and another division would give other shares.", "caution": "Some of these results are doubtful; see the notes after them.", "zero_of_the_shifts": "The blank only adds HfO₂ to HfO₂, which should shift nothing, yet its vacuum step lies 0.26 ± 0.05 V from that of the stack with no layer, for an unknown cause. So the zero of these shifts is unsure by about that much, and those from the blank were mostly more negative than the measured ones.", "threshold_shift_of_all_cells_V": {"mean": -0.354, "standard_error": 0.072, "cells": 126, "mean_from_the_stack_with_no_layer": -0.102}, "r2SCAN": {"vacuum_step_hafnia_less_silica_eV": 0.144, "slab_gap_eV": 4.03, "highest_filled_state_shares": {"Si": 0.0, "O": 0.95, "Hf": 0.05, "Ga": 0.0, "Sm": 0.0}, "lowest_empty_state_shares": {"Si": 0.12, "O": 0.62, "Hf": 0.13, "Ga": 0.01, "Sm": 0.11}, "threshold_shift_V": -1.67, "largest_force_left_eV_per_angstrom": 0.101, "dopants": {"Ga": {"effective_coordination_number": 3.96, "oxygen_bond_angstrom": 1.834, "share_of_its_oxygens_on_Si": 0.38, "share_of_its_oxygens_on_Hf": 0.62}, "Sm": {"effective_coordination_number": 5.58, "oxygen_bond_angstrom": 2.339, "share_of_its_oxygens_on_Si": 0.45, "share_of_its_oxygens_on_Hf": 0.76}}, "Si_O_Si_bridges": 41, "oxygens_on_one_Si": 14, "O_O_bonds": 0}, "structure_from_the_learned_potentials": {"cell_angstrom": [10.5, 10.5, 29.0], "elements": "Si Si O O Si O Si O Si Si O O O O O O Si O O Si O O Si O O O O O Si O O O O Si O O Si Si O O Si O Si Si O O Si Si O O O O O O Si O O O O O O O Si O O Si O Si Si O O Si O O O Hf Hf O Hf Hf O Hf Hf O O O O O O Hf O O O O O O O O O Hf Hf O O O Hf Hf O O O Hf O O O O Hf O Hf O O Hf Hf O Hf Hf Hf Hf O O O O O Hf O Hf O O O O O Hf O O O Hf O Ga O O O O O Sm Sm Ga O O O Sm O O Sm Sm Sm O", "tags": "10101111000111100010000110110000000110011110001110101001110001100001000111221222111212212211122122212112111212222121112212112121112222112121112211111111111111111111", "positions_angstrom": [[0.2, 3.974, 14.637], [3.743, 7.962, 6.092], [8.301, 9.392, 11.973], [6.683, 7.696, 7.987], [8.937, 7.926, 12.049], [1.224, 7.674, 9.545], [7.465, 0.2, 11.455], [2.756, 5.69, 9.26], [7.82, 4.75, 7.145], [2.595, 2.684, 7.421], [5.491, 1.182, 6.258], [0.331, 1.768, 10.747], [5.705, 5.402, 12.857], [2.365, 6.349, 13.003], [6.124, 10.265, 10.595], [7.615, 5.301, 8.663], [2.109, 6.927, 8.401], [10.08, 1.79, 8.257], [6.196, 6.72, 10.412], [6.416, 6.373, 8.871], [4.412, 10.348, 8.22], [3.906, 3.559, 7.74], [4.159, 0.345, 6.684], [7.234, 1.101, 12.769], [4.995, 7.769, 12.551], [9.396, 4.462, 6.981], [4.562, 2.746, 12.616], [4.176, 1.456, 10.371], [6.806, 7.455, 6.375], [1.114, 6.364, 7.269], [6.284, 1.548, 8.754], [2.072, 2.208, 8.857], [2.573, 7.153, 5.239], [4.028, 4.717, 8.861], [5.128, 5.672, 8.208], [0.48, 4.288, 9.94], [10.232, 8.403, 9.43], [6.64, 1.864, 7.189], [7.368, 5.939, 6.119], [2.392, 3.273, 11.265], [7.245, 1.512, 14.377], [9.394, 7.529, 10.508], [9.876, 0.994, 9.727], [9.496, 8.738, 6.447], [3.752, 9.564, 5.792], [1.523, 3.654, 6.748], [4.789, 0.863, 16.083], [1.274, 2.919, 10.118], [4.573, 4.073, 10.234], [0.493, 5.216, 5.052], [10.315, 7.618, 12.836], [6.892, 3.44, 6.912], [4.069, 4.811, 15.122], [9.544, 8.254, 8.008], [1.056, 6.641, 5.677], [0.261, 4.858, 13.261], [10.42, 9.96, 9.692], [7.717, 6.919, 12.523], [3.296, 7.754, 7.656], [2.926, 1.389, 6.53], [8.011, 1.134, 6.792], [8.397, 0.962, 10.347], [3.981, 2.859, 11.174], [10.473, 7.84, 5.494], [5.292, 7.533, 5.759], [9.605, 1.288, 6.763], [10.063, 10.273, 6.382], [5.216, 0.589, 9.495], [0.107, 3.94, 6.044], [7.954, 8.522, 5.905], [10.096, 2.412, 5.655], [6.098, 6.739, 12.017], [9.344, 7.069, 18.082], [2.581, 7.528, 15.304], [1.91, 4.041, 22.131], [8.63, 0.54, 23.513], [7.961, 6.945, 19.655], [4.628, 7.546, 21.938], [3.383, 0.542, 23.523], [6.044, 2.292, 22.413], [3.334, 9.946, 18.832], [9.301, 5.303, 16.97], [0.835, 6.733, 14.455], [9.88, 4.045, 21.927], [10.088, 3.562, 17.716], [9.879, 0.543, 21.931], [4.679, 2.296, 23.889], [5.64, 9.261, 20.331], [4.629, 0.546, 21.935], [0.796, 5.792, 22.413], [4.031, 7.371, 17.9], [7.021, 0.649, 19.064], [5.702, 2.49, 20.268], [9.878, 7.544, 21.928], [1.909, 7.544, 22.133], [8.406, 4.99, 19.13], [9.927, 2.295, 23.887], [7.487, 9.293, 23.937], [7.486, 5.788, 23.942], [8.677, 0.45, 20.05], [6.044, 9.292, 22.415], [1.02, 5.044, 15.688], [6.15, 6.006, 20.383], [2.236, 2.293, 23.948], [10.037, 3.816, 19.753], [4.985, 0.574, 19.546], [9.475, 6.594, 15.294], [2.237, 9.293, 23.948], [0.523, 5.584, 20.266], [3.381, 7.543, 23.525], [7.158, 0.542, 22.122], [4.629, 4.05, 21.937], [1.909, 0.543, 22.135], [5.163, 1.331, 17.6], [0.796, 2.292, 22.417], [7.397, 4.949, 16.648], [4.148, 6.656, 14.038], [3.5, 5.931, 20.188], [9.928, 9.289, 23.887], [8.632, 7.539, 23.514], [10.421, 8.749, 18.563], [7.485, 2.29, 23.936], [1.747, 0.806, 19.299], [4.855, 7.468, 19.774], [0.795, 9.292, 22.416], [2.78, 8.742, 17.049], [7.159, 4.043, 22.123], [4.001, 2.16, 15.447], [1.501, 7.481, 18.273], [3.337, 1.925, 19.84], [7.155, 7.54, 22.129], [3.381, 4.042, 23.524], [9.928, 5.79, 23.884], [8.632, 4.04, 23.512], [0.73, 2.258, 20.32], [8.697, 8.877, 19.819], [4.678, 5.793, 23.899], [5.876, 6.812, 15.106], [2.236, 5.793, 23.944], [4.015, 3.868, 19.876], [0.884, 9.538, 20.172], [8.553, 2.476, 20.028], [4.68, 9.295, 23.894], [6.042, 5.79, 22.42], [5.119, 4.173, 18.27], [1.955, 5.997, 19.198], [1.762, 1.605, 17.499], [9.185, 3.993, 15.138], [8.618, 1.219, 15.14], [9.927, 0.408, 18.491], [0.967, 2.606, 14.963], [6.974, 2.957, 18.535], [7.522, 5.352, 14.397], [4.844, 3.337, 14.263], [6.696, 3.103, 14.44], [0.842, 9.515, 16.867], [6.529, 7.406, 18.436], [2.507, 3.432, 16.542], [6.08, 0.651, 15.124], [2.385, 4.312, 18.54], [1.056, 5.741, 11.375], [10.379, 1.179, 16.409], [5.51, 5.991, 17.017], [3.899, 10.028, 16.059]]}, "structure_after_r2SCAN": {"cell_angstrom": [10.5, 10.5, 29.0], "elements": "Si Si O O Si O Si O Si Si O O O O O O Si O O Si O O Si O O O O O Si O O O O Si O O Si Si O O Si O Si Si O O Si Si O O O O O O Si O O O O O O O Si O O Si O Si Si O O Si O O O Hf Hf O Hf Hf O Hf Hf O O O O O O Hf O O O O O O O O O Hf Hf O O O Hf Hf O O O Hf O O O O Hf O Hf O O Hf Hf O Hf Hf Hf Hf O O O O O Hf O Hf O O O O O Hf O O O Hf O Ga O O O O O Sm Sm Ga O O O Sm O O Sm Sm Sm O", "tags": "10101111000111100010000110110000000110011110001110101001110001100001000111221222111212212211122122212112111212222121112212112121112222112121112211111111111111111111", "positions_angstrom": [[0.25, 4.004, 14.655], [3.743, 7.962, 6.092], [8.323, 9.43, 11.934], [6.683, 7.696, 7.987], [8.947, 7.965, 12.048], [1.243, 7.721, 9.514], [7.448, 0.197, 11.398], [2.75, 5.685, 9.241], [7.82, 4.75, 7.145], [2.595, 2.684, 7.421], [5.491, 1.182, 6.258], [0.327, 1.771, 10.751], [5.7, 5.418, 12.778], [2.349, 6.374, 13.027], [6.127, 10.217, 10.536], [7.615, 5.301, 8.663], [2.109, 6.927, 8.401], [10.08, 1.79, 8.257], [6.194, 6.763, 10.39], [6.416, 6.373, 8.871], [4.412, 10.348, 8.22], [3.906, 3.559, 7.74], [4.159, 0.345, 6.684], [7.138, 1.107, 12.668], [5.002, 7.814, 12.518], [9.396, 4.462, 6.981], [4.56, 2.724, 12.597], [4.178, 1.451, 10.359], [6.806, 7.455, 6.375], [1.114, 6.364, 7.269], [6.284, 1.548, 8.754], [2.072, 2.208, 8.857], [2.573, 7.153, 5.239], [4.028, 4.717, 8.861], [5.128, 5.672, 8.208], [0.458, 4.265, 9.893], [10.246, 8.426, 9.422], [6.64, 1.864, 7.189], [7.368, 5.939, 6.119], [2.392, 3.272, 11.246], [7.232, 1.494, 14.278], [9.438, 7.541, 10.514], [9.877, 1.004, 9.726], [9.496, 8.738, 6.447], [3.752, 9.564, 5.792], [1.523, 3.654, 6.748], [4.819, 0.868, 16.041], [1.268, 2.919, 10.114], [4.575, 4.064, 10.223], [0.493, 5.216, 5.052], [10.3, 7.668, 12.864], [6.892, 3.44, 6.912], [4.128, 4.85, 15.051], [9.544, 8.254, 8.008], [1.056, 6.641, 5.677], [0.173, 4.893, 13.278], [10.436, 9.977, 9.684], [7.719, 6.965, 12.468], [3.296, 7.754, 7.656], [2.926, 1.389, 6.53], [8.011, 1.134, 6.792], [8.385, 0.966, 10.3], [3.977, 2.854, 11.163], [10.473, 7.84, 5.494], [5.292, 7.533, 5.759], [9.605, 1.288, 6.763], [10.063, 10.273, 6.382], [5.213, 0.584, 9.487], [0.107, 3.94, 6.044], [7.954, 8.522, 5.905], [10.096, 2.412, 5.655], [6.095, 6.773, 11.994], [9.334, 7.127, 18.068], [2.638, 7.544, 15.315], [1.892, 4.085, 22.12], [8.612, 0.584, 23.502], [7.982, 6.997, 19.668], [4.611, 7.59, 21.926], [3.365, 0.586, 23.511], [6.026, 2.336, 22.401], [3.327, 10.002, 18.796], [9.305, 5.33, 17.011], [0.862, 6.79, 14.505], [9.863, 4.088, 21.916], [10.162, 3.634, 17.725], [9.862, 0.587, 21.92], [4.661, 2.34, 23.878], [5.618, 9.315, 20.325], [4.611, 0.59, 21.924], [0.779, 5.836, 22.402], [4.027, 7.465, 17.918], [7.023, 0.68, 19.071], [5.685, 2.555, 20.234], [9.86, 7.588, 21.917], [1.892, 7.588, 22.122], [8.447, 5.046, 19.104], [9.91, 2.339, 23.876], [7.47, 9.337, 23.926], [7.469, 5.832, 23.931], [8.693, 0.507, 20.039], [6.026, 9.336, 22.404], [1.088, 5.096, 15.656], [6.153, 6.026, 20.354], [2.219, 2.337, 23.937], [10.08, 3.874, 19.75], [4.99, 0.617, 19.532], [9.497, 6.609, 15.317], [2.22, 9.337, 23.936], [0.475, 5.694, 20.276], [3.364, 7.586, 23.513], [7.141, 0.586, 22.11], [4.611, 4.094, 21.926], [1.891, 0.586, 22.123], [5.182, 1.326, 17.561], [0.778, 2.336, 22.405], [7.413, 4.919, 16.652], [4.16, 6.691, 14.016], [3.514, 5.979, 20.166], [9.91, 9.333, 23.876], [8.615, 7.583, 23.503], [10.411, 8.789, 18.542], [7.468, 2.334, 23.925], [1.743, 0.843, 19.302], [4.871, 7.52, 19.781], [0.778, 9.336, 22.405], [2.792, 8.807, 17.062], [7.142, 4.086, 22.111], [4.061, 2.176, 15.406], [1.499, 7.525, 18.27], [3.332, 1.955, 19.834], [7.138, 7.584, 22.118], [3.364, 4.086, 23.512], [9.91, 5.834, 23.873], [8.614, 4.084, 23.501], [0.714, 2.28, 20.312], [8.714, 8.926, 19.814], [4.661, 5.837, 23.888], [5.918, 6.859, 15.022], [2.218, 5.837, 23.932], [3.986, 3.902, 19.892], [0.886, 9.578, 20.153], [8.581, 2.524, 19.983], [4.663, 9.339, 23.882], [6.024, 5.834, 22.409], [4.928, 4.142, 18.152], [1.938, 6.068, 19.243], [1.796, 1.587, 17.482], [9.262, 3.954, 15.235], [8.651, 1.193, 14.913], [9.93, 0.426, 18.448], [1.07, 2.657, 14.905], [6.978, 2.994, 18.429], [7.608, 5.336, 14.341], [4.868, 3.361, 14.222], [6.721, 3.087, 14.367], [0.827, 9.476, 16.784], [6.554, 7.49, 18.46], [2.599, 3.49, 16.636], [6.114, 0.632, 15.087], [2.243, 4.299, 18.716], [0.983, 5.796, 11.38], [10.422, 1.131, 16.277], [5.513, 6.06, 17.0], [3.903, 10.053, 16.003]]}, "notes_on_the_results": {"known_limit": "Where our DFT code holds a lanthanide's 4f shell in the core, it uses pslibrary's PAW files with an added f projector. That projector was set by agreement with VASP, so a repeat in VASP isn't wholly independent. "}, "run_times": ["melt and quench of 2 cells with the learned potential PET-MAD, 64 runs (164 atoms): 3,313 to 5,301 s each on 4 vCPUs (AMD EPYC, Intel Xeon).", "r²SCAN relaxation in our DFT code, 128 runs (164 atoms): 157 to 1,051 s each on 16 vCPUs (AMD EPYC, Intel Xeon).", "HSE06 single point in our DFT code, 4 runs (164 atoms): 526 to 1,251 s each on 16 vCPUs (AMD EPYC, Intel Xeon)."]}